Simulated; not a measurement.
{"formula": "ScPt2Sn", "space_group": "Fm-3m", "property": "electron–phonon coupling and superconductivity", "method": {"name": "An attempt at harmonic phonons and their coupling to the electrons by linear response in r²SCAN, without spin–orbit coupling", "program": "dft", "known_error": "In our tests, several metals that have been made had an imaginary phonon in PBEsol, and of the 48 that didn't, three had one in r²SCAN."}, "notes": ["The remaining notes are on the crystal's structure and ground state.", "A real form can lie above another if it is made at high pressure or temperature. DFT can also misrank two forms, as r²SCAN puts rutile above anatase, and hcp Co above bcc."], "caution": "The crystal's structure or ground state is in some doubt; see the notes after the results.", "values": {"electron_phonon_coupling_lambda": null, "superconducting_temperature_K": null}, "structure": {"cell": {"a": 6.569}, "sites": [["Sc", "4a", 0, 0, 0], ["Pt", "8c", 0.25, 0.25, 0.25], ["Sn", "4b", 0.5, 0.5, 0.5]], "relaxed_in": "r²SCAN", "starting_structure": "a measured one from the Crystallography Open Database"}, "ground_state": {"method": "r²SCAN", "program": "dft", "energy_above_hull_meV_per_atom": 97, "magnetic_order": "none"}, "notes_on_the_results": {"notes": ["No value is given. In r²SCAN it has an imaginary harmonic phonon, of 6.0i meV at q = (0.67, 0.67, 0) in the reciprocal axes of the cell that is given. The crystal may distort, or be held by its atoms' own motion, or the functional may be wrong. In that phonon, Pt has 72% of the atoms' mean square displacement, Sn 16% and Sc 12%. Of the mean square motion between Pt and its nearest neighbours (Sn and Sc), 5% is along the bonds and the rest across them. Spin–orbit coupling is left out, which may matter with Pt.", "The remaining notes are on the crystal's structure and ground state.", "Another structure of this formula, one built by analogy with a form of YPt₂Sn, in space group P6_3/mmc, lies 81 meV per atom below the crystal."]}, "run_times": {"this_property": ["r²SCAN single point (4 atoms, 5×5×5 k-mesh): 3 s on 4 vCPUs (Intel Xeon).", "r²SCAN relaxation, 2 runs (4 atoms): 7 s (8×8×8 k-mesh, 2 steps) and 14 s (14×14×14 k-mesh, 3 steps) on 4 vCPUs (Intel Xeon).", "r²SCAN DFPT electron–phonon coupling with its ground state, Boltzmann resistivity and Eliashberg equations, stopped early after an imaginary phonon (4 atoms, 9×9×9 k-mesh, 3×3×3 q-mesh): 43 s on 16 vCPUs (AMD EPYC).", "Together these used 13 vCPU-minutes."]}}